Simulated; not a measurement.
{"material": "Fm-3m TbTe(100) on I4/mmm Pt₂Si(100)", "family": "joints between two conductors", "design": {"substrate": "Pt2Si", "film": "TbTe", "fit": 1}, "method": "One abrupt interface between two stoichiometric slabs in vacuum, at 0 K, with the film strained to the substrate. Indices are on the axes of each space group's standard setting. Each crystal was relaxed beforehand in r²SCAN+rVV10 in VASP. The learned potential PET-MAD ranked its faces and endings, and with D3 chose the arrangement, and but for magnetic metals and some other magnets set the film's thinning and inner displacements and each slab's far face, which DFT holds as they are. r²SCAN+rVV10 in our DFT code (PAW, 480 eV, dipole correction) relaxed up to 6 Å on each side of the interface, and the same atoms of each slab alone, for up to three pairs of endings. The values are those of the pair with the highest work of separation less the cost of its two cuts, which is the potential's less what the bare slabs gain in DFT.", "check_against_measurements": {"summary": "The works were compared with published values for 30 pairs. The 6 pairs of solid elements, whose values rest on estimated surface energies, were 0.27 J/m² off (root mean square), but the 24 of a metal on a carbide, nitride or boride, mostly measured as liquid drops and then raised by 28% (the median by which the solid metals' calculated surface energies exceed their liquids' measured surface tensions), were 1.3 J/m² too high on average, and their differences hardly beat predicting none (1.15 against 1.26 J/m²). The work functions of 41 faces, nearly all of elements, were 0.31 eV off, and 0.11 eV too low on average. Works between other compounds, and the distance, are unchecked. About a fifth of the library was added after this comparison: most of its magnets, ordered alloys and semimetals, every crystal of over 24 atoms, and those with Pr, Nd or a noble gas.", "properties": {"work of separation": {"bar": "missed, with an error in a change of 1.18 J/m², against a bar of 0.45 and 1.44 for predicting no change", "least_change_taken_as_resolved": "1.45 J/m²"}, "contact potential": {"bar": "missed, with an error in a change of 0.41 eV, against a bar of 0.30 and 0.82 for predicting no change", "least_change_taken_as_resolved": "0.45 eV"}}}, "known_limit": "Where our DFT code holds a lanthanide's 4f shell in the core, it uses pslibrary's PAW files with an added f projector. That projector was set by agreement with VASP, so a repeat in VASP isn't wholly independent.", "warnings": ["The 4f electrons of Tb are held in the core, as for a trivalent atom, by pslibrary's PAW files with an added f projector that was set by agreement with VASP.", "Nothing tests how far the two crystals would react in time, or whether this interface could be grown. Other faces, endings or oxygen contents can give very different values."], "caution": "Some of these results are doubtful; see the notes after them.", "substrate": {"formula": "Pt2Si", "space_group": "I4/mmm", "lattice_lengths_A": [3.938, 3.938, 5.954], "face": "(100)", "cells_in_the_ending": 1, "outer_planes_before_relaxing": "Pt₂Si, Pt₂Si at 2.0 Å", "on_the_relaxed_bare_face": "each element's outermost atom lies at a depth of 0.0 Å for Si and 0.1 Å for Pt", "bare_work_function_eV": 5.33}, "film": {"formula": "TbTe", "space_group": "Fm-3m", "lattice_lengths_A": [6.145, 6.145, 6.145], "face": "(100)", "cells_in_the_ending": 1, "outer_planes_before_relaxing": "TbTe, TbTe at 3.1 Å", "on_the_relaxed_bare_face": "each element's outermost atom lies at a depth of 0.0 Å for Te and 0.6 Å for Tb", "note": "The lattice lengths are the unstrained crystal's, and the bare levels the strained film's.", "bare_work_function_eV": 3.17}, "fit": "6 cells of TbTe(100) on 5 of Pt₂Si(100), with [01-3] along [02-1], in 117.2 Å² and 138 atoms; the film is strained by +2.1% and +1.3% in the plane and −0.2% along its normal", "values": {"work_of_separation_J_per_m2": 2.19, "shortest_distance_across_A": 2.68, "contact_potential_eV": -2.15}, "standard_errors": {}, "definitions": {"work_of_separation_J_per_m2": "The energy to part the interface into two relaxed slabs, with the film still strained.", "shortest_distance_across_A": "The shortest distance between an atom of the substrate and one of the film.", "contact_potential_eV": "The film's work function less the substrate's, on the bare faces that join."}, "search": ["the learned potential PET-MAD, with D3's dispersion, relaxed 32 placings, and has a work of separation of 2.09 J/m² for this one", "Pt₂Si ends, before relaxing and in one cell of its face, in Pt₂Si, Pt₂Si at 2.0 Å", "TbTe ends, before relaxing and in one cell of its face, in TbTe, TbTe at 3.1 Å", "the potential has no spin, and was given Y in place of Tb"], "other_endings": [], "bonding": "shortest distance across 2.68 Å (Tb–Pt, the film's atom first); contacts within 1.17 times their covalent radii and 0.7 Å of both atoms' shortest: Tb–Pt 11.9 per nm² at 2.68–3.36 Å, Tb–Si 6.0 per nm² at 2.77–3.45 Å", "structure": {"cell_A": [[-7.876, 5.954, 0.0], [-3.938, -11.909, 0.0], [0.0, 0.0, 35.84]], "symbols": "Pt Pt Si Pt Pt Si Pt Pt Si Pt Pt Si Pt Pt Si Pt Pt Si Pt Pt Si Pt Pt Si Pt Pt Si Pt Pt Si Pt Pt Si Pt Pt Si Pt Pt Si Pt Pt Si Pt Pt Si Pt Pt Si Pt Pt Si Pt Pt Si Pt Pt Si Pt Pt Si Pt Pt Si Pt Pt Si Pt Pt Si Pt Pt Si Pt Pt Si Pt Pt Si Pt Pt Si Pt Pt Si Pt Pt Si Pt Pt Si Tb Te Tb Te Tb Te Tb Te Tb Te Tb Te Tb Te Tb Te Tb Te Tb Te Tb Te Tb Te Tb Te Tb Te Tb Te Tb Te Tb Te Tb Te Tb Te Tb Te Tb Te Tb Te Tb Te Tb Te", "substrate_atoms": 90, "positions_from_the_learned_potential_A": [[-7.88, -4.38, 6.67], [-7.88, -1.58, 6.67], [-5.91, -2.98, 6.59], [-5.91, -1.47, 8.61], [-5.91, -4.48, 8.61], [-7.88, -5.95, 8.49], [-7.88, -4.47, 10.55], [-7.88, -1.48, 10.55], [-5.91, -2.98, 10.54], [-5.91, -1.5, 12.53], [-5.91, -4.45, 12.51], [-7.86, -5.94, 12.51], [-7.85, -4.43, 14.46], [-7.91, -1.5, 14.47], [-5.91, -2.96, 14.58], [-5.93, -1.33, 16.44], [-5.87, -4.33, 16.59], [-7.85, -5.88, 16.42], [-7.88, 1.57, 6.67], [-7.88, 4.38, 6.67], [-5.91, 2.98, 6.59], [-9.85, -7.43, 8.61], [-5.91, 1.47, 8.61], [-7.88, 0.0, 8.49], [-7.88, 1.48, 10.55], [-7.88, 4.47, 10.55], [-5.91, 2.98, 10.54], [-9.84, -7.44, 12.51], [-5.9, 1.48, 12.51], [-7.88, -0.01, 12.5], [-7.89, 1.5, 14.42], [-7.88, 4.42, 14.43], [-5.9, 2.97, 14.49], [-5.89, 4.41, 16.45], [-5.92, 1.51, 16.44], [-7.91, -0.02, 16.41], [-3.94, -4.38, 6.67], [-3.94, -1.58, 6.67], [-1.97, -2.98, 6.59], [-1.97, -1.47, 8.61], [-1.97, -4.48, 8.61], [-3.94, -5.95, 8.49], [-3.94, -4.47, 10.55], [-3.94, -1.48, 10.55], [-1.97, -2.98, 10.54], [-1.97, -1.5, 12.5], [-1.97, -4.47, 12.49], [-3.95, -5.96, 12.5], [-3.95, -4.41, 14.42], [-3.91, -1.49, 14.47], [-1.98, -2.99, 14.54], [-1.91, -1.5, 16.52], [-1.94, -4.58, 16.44], [-3.9, -5.91, 16.28], [-3.94, 1.57, 6.67], [-7.88, -7.53, 6.67], [-5.91, -8.93, 6.59], [-5.91, -7.43, 8.61], [-1.97, 1.47, 8.61], [-3.94, 0.0, 8.49], [-3.94, 1.48, 10.55], [-7.88, -7.43, 10.55], [-5.91, -8.93, 10.54], [-5.9, -7.45, 12.5], [-5.91, -10.4, 12.51], [-3.93, -0.0, 12.51], [-3.91, 1.51, 14.46], [-7.86, -7.46, 14.44], [-5.89, -8.93, 14.62], [-5.9, -7.16, 16.37], [-1.99, 1.28, 16.48], [-3.95, -0.04, 16.44], [-3.94, -10.34, 6.67], [-3.94, -7.53, 6.67], [-9.85, -2.98, 6.59], [-9.85, -1.47, 8.61], [-9.85, -4.48, 8.61], [-3.94, -11.91, 8.49], [-3.94, -10.43, 10.55], [-3.94, -7.43, 10.55], [-9.84, -2.98, 10.54], [-9.85, -1.51, 12.51], [-9.85, -4.46, 12.53], [-0.01, 0.01, 12.51], [-3.97, -10.44, 14.48], [-3.93, -7.49, 14.44], [-9.85, -2.99, 14.59], [-9.87, -1.52, 16.55], [-9.85, -4.63, 16.43], [-7.84, 5.88, 16.43], [-2.98, -2.88, 28.69], [-7.91, 2.08, 29.25], [-7.9, 2.07, 26.13], [-2.99, -2.89, 25.78], [-2.98, -2.9, 22.78], [-7.91, 2.04, 22.88], [-7.93, 2.83, 18.04], [-2.97, -2.94, 19.76], [-4.95, -8.84, 28.69], [-9.87, -3.87, 29.25], [-9.87, -3.88, 26.13], [-4.95, -8.84, 25.78], [-4.96, -8.84, 22.77], [-9.88, -3.91, 22.86], [-9.88, -3.8, 18.98], [-4.95, -8.85, 19.73], [-6.92, -4.87, 28.69], [-3.97, -5.86, 29.25], [-3.97, -5.87, 26.13], [-6.92, -4.88, 25.78], [-6.91, -4.84, 22.75], [-3.97, -5.88, 22.79], [-3.96, -5.88, 19.04], [-6.93, -4.84, 19.71], [-8.89, -0.9, 28.69], [-5.94, -1.89, 29.25], [-5.94, -1.9, 26.13], [-8.89, -0.91, 25.78], [-8.9, -0.96, 22.77], [-5.92, -1.88, 22.85], [-5.91, -1.99, 19.04], [-8.86, -0.94, 19.74], [-4.95, 1.09, 28.69], [-2.0, 0.1, 29.25], [-2.0, 0.09, 26.13], [-4.95, 1.08, 25.78], [-4.94, 1.12, 22.8], [-2.0, 0.08, 22.85], [-1.99, 0.02, 19.2], [-4.91, 0.96, 19.82], [-6.92, 5.06, 28.69], [-7.91, -7.84, 29.25], [-7.9, -7.85, 26.13], [-6.92, 5.05, 25.78], [-6.93, 4.99, 22.8], [-7.9, -7.83, 22.89], [-7.67, -8.82, 17.85], [-6.94, 5.19, 19.85]], "relaxed_positions_A": [[-7.88, -4.38, 6.67], [-7.88, -1.58, 6.67], [-5.91, -2.98, 6.59], [-5.91, -1.47, 8.61], [-5.91, -4.48, 8.61], [-7.88, -5.95, 8.49], [-7.88, -4.47, 10.55], [-7.88, -1.48, 10.55], [-5.91, -2.98, 10.54], [-5.9, -1.49, 12.54], [-5.91, -4.44, 12.52], [-7.86, -5.94, 12.51], [-7.85, -4.43, 14.47], [-7.91, -1.5, 14.48], [-5.91, -2.96, 14.59], [-5.92, -1.32, 16.46], [-5.87, -4.29, 16.6], [-7.86, -5.86, 16.44], [-7.88, 1.57, 6.67], [-7.88, 4.38, 6.67], [-5.91, 2.98, 6.59], [-9.85, -7.43, 8.61], [-5.91, 1.47, 8.61], [-7.88, 0.0, 8.49], [-7.88, 1.48, 10.55], [-7.88, 4.47, 10.55], [-5.91, 2.98, 10.54], [-9.83, -7.44, 12.52], [-5.9, 1.49, 12.52], [-7.88, -0.01, 12.5], [-7.87, 1.47, 14.44], [-7.88, 4.43, 14.45], [-5.89, 2.97, 14.52], [-5.9, 4.39, 16.49], [-5.92, 1.51, 16.47], [-7.91, -0.03, 16.43], [-3.94, -4.38, 6.67], [-3.94, -1.58, 6.67], [-1.97, -2.98, 6.59], [-1.97, -1.47, 8.61], [-1.97, -4.48, 8.61], [-3.94, -5.95, 8.49], [-3.94, -4.47, 10.55], [-3.94, -1.48, 10.55], [-1.97, -2.98, 10.54], [-1.97, -1.5, 12.51], [-1.97, -4.47, 12.5], [-3.95, -5.96, 12.5], [-3.94, -4.42, 14.43], [-3.9, -1.49, 14.49], [-1.96, -3.0, 14.56], [-1.92, -1.54, 16.58], [-1.93, -4.58, 16.45], [-3.89, -5.89, 16.29], [-3.94, 1.57, 6.67], [-7.88, -7.53, 6.67], [-5.91, -8.93, 6.59], [-5.91, -7.43, 8.61], [-1.97, 1.47, 8.61], [-3.94, 0.0, 8.49], [-3.94, 1.48, 10.55], [-7.88, -7.43, 10.55], [-5.91, -8.93, 10.54], [-5.91, -7.46, 12.52], [-5.91, -10.39, 12.53], [-3.92, 0.01, 12.51], [-3.92, 1.5, 14.48], [-7.87, -7.42, 14.47], [-5.91, -8.92, 14.7], [-5.9, -7.1, 16.38], [-1.99, 1.26, 16.51], [-3.94, -0.02, 16.44], [-3.94, -10.34, 6.67], [-3.94, -7.53, 6.67], [-9.85, -2.98, 6.59], [-9.85, -1.47, 8.61], [-9.85, -4.48, 8.61], [-3.94, -11.91, 8.49], [-3.94, -10.43, 10.55], [-3.94, -7.43, 10.55], [-9.84, -2.98, 10.54], [-9.85, -1.52, 12.52], [-9.86, -4.46, 12.54], [-0.01, 0.01, 12.51], [-3.98, -10.44, 14.5], [-3.94, -7.48, 14.46], [-9.87, -2.98, 14.61], [-9.88, -1.51, 16.56], [-9.87, -4.65, 16.44], [-7.87, 5.83, 16.44], [-2.98, -2.89, 28.76], [-7.9, 2.08, 29.32], [-7.9, 2.07, 26.21], [-2.98, -2.9, 25.85], [-2.97, -2.91, 22.82], [-7.9, 2.06, 22.96], [-7.92, 2.82, 18.11], [-2.98, -2.98, 19.8], [-4.95, -8.84, 28.76], [-9.87, -3.88, 29.32], [-9.87, -3.89, 26.21], [-4.95, -8.85, 25.85], [-4.97, -8.84, 22.81], [-9.89, -3.89, 22.93], [-9.88, -3.79, 18.98], [-4.95, -8.83, 19.77], [-6.92, -4.87, 28.76], [-3.97, -5.86, 29.32], [-3.96, -5.87, 26.21], [-6.92, -4.88, 25.85], [-6.93, -4.87, 22.81], [-3.97, -5.88, 22.89], [-3.98, -5.88, 19.06], [-6.95, -4.84, 19.82], [-8.89, -0.9, 28.76], [-5.93, -1.89, 29.32], [-5.93, -1.9, 26.21], [-8.89, -0.91, 25.85], [-8.88, -0.92, 22.82], [-5.93, -1.9, 22.92], [-5.91, -2.0, 19.06], [-8.85, -0.93, 19.83], [-4.95, 1.08, 28.76], [-2.0, 0.09, 29.32], [-2.0, 0.08, 26.21], [-4.95, 1.07, 25.85], [-4.94, 1.09, 22.84], [-2.0, 0.08, 22.9], [-1.98, -0.0, 19.19], [-4.92, 0.95, 19.87], [-6.92, 5.05, 28.76], [-7.9, -7.85, 29.32], [-7.9, -7.86, 26.21], [-6.92, 5.04, 25.85], [-6.93, 5.03, 22.85], [-7.91, -7.85, 22.96], [-7.64, -8.81, 17.87], [-6.92, 5.21, 19.9]], "largest_force_eV_per_A": 0.023}, "notes_on_the_results": {"warnings": ["The joined cell has rearranged, moving an atom of Tb in TbTe by 2.2 Å, and another search could end elsewhere.", "The crystals have begun to react or mix, and the values include that. These atoms have lost at least half of their shortest bonds to their own crystal, and are bonded to the other: 1 Tb of TbTe (from Te to Pt)."]}, "run_times": ["structure search with the learned potential PET-MAD and D3 (138 atoms): 195 s on 16 vCPUs (AMD EPYC).", "r²SCAN+rVV10 relaxation of a slab in our DFT code, 3 runs (48 to 138 atoms): 57 to 340 s each on 16 vCPUs (Intel Xeon).", "r²SCAN+rVV10 single point of a slab in our DFT code, 3 runs (48 to 138 atoms): 106 to 590 s each on 16 vCPUs (Intel Xeon)."]}